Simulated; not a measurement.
{"material": "amorphous Ge₄₄Se₃₅Te₂₁", "nominal_atomic_percent": {"Ge": 44.0, "Se": 35.0, "Te": 21.0}, "how_its_cells_were_made": "A learned potential (a NEP) cooled 6 melts of about 100 atoms (starting temperature 1200 K) at 0.7 K/ps, under 0.3 GPa, and another, PET-MAD, annealed them. VASP, in r²SCAN+rVV10 without spin, then relaxed each glass's atoms and volume at 0 K. The melts were cooled under a load, which was chosen to bring six trial glasses near their measured densities. So fast a quench leaves more disorder than a real glass has, and the composition may really crystallise or unmix.", "cell": "Number 3 of 6. One cell's values scatter about the glass's.", "atoms_in_the_cell": {"Ge": 44, "Se": 35, "Te": 21}, "structure": {"method": "A learned potential's quench, last relaxed in r²SCAN+rVV10 by our DFT code.", "cubic_cell_side_angstrom": 14.169, "positions_angstrom": {"Ge": [[5.04, 2.94, 7.21], [11.2, 3.99, 8.13], [13.26, 12.06, 10.03], [5.9, 9.38, 2.12], [5.63, 3.4, 10.57], [13.97, 1.8, 9.34], [5.9, 8.34, 11.8], [6.82, 3.11, 3.17], [11.5, 1.07, 2.28], [2.89, 13.22, 5.59], [9.51, 7.32, 7.0], [11.58, 7.84, 1.91], [1.82, 2.54, 5.69], [9.41, 13.35, 13.98], [7.75, 4.5, 5.16], [5.79, 10.7, 7.7], [8.79, 2.77, 13.82], [8.47, 6.03, 1.07], [8.39, 11.12, 11.11], [0.36, 13.36, 3.65], [7.83, 7.78, 2.73], [1.19, 6.83, 0.06], [6.66, 13.26, 5.39], [6.08, 11.52, 13.85], [10.04, 8.44, 11.73], [2.77, 1.43, 13.59], [5.06, 5.74, 9.7], [12.49, 9.31, 12.28], [0.2, 5.48, 1.83], [7.13, 0.22, 10.14], [8.95, 6.08, 11.34], [1.32, 9.24, 0.57], [12.57, 2.79, 3.89], [12.78, 8.26, 7.95], [10.06, 0.01, 5.2], [2.33, 10.24, 2.64], [1.24, 5.44, 9.05], [13.86, 3.99, 12.24], [3.52, 4.37, 1.79], [10.13, 11.34, 7.09], [13.42, 13.42, 6.3], [2.39, 9.34, 8.54], [5.96, 0.53, 12.43], [0.78, 12.57, 12.85]], "Se": [[7.21, 3.84, 7.42], [13.55, 9.65, 9.78], [4.09, 13.4, 13.21], [3.72, 7.24, 10.93], [10.9, 1.3, 14.07], [12.8, 6.43, 3.38], [9.05, 3.93, 2.06], [12.37, 11.94, 12.24], [9.24, 0.59, 3.1], [11.39, 9.08, 6.22], [1.51, 0.52, 7.14], [4.9, 12.92, 7.25], [1.71, 10.25, 12.65], [3.73, 2.01, 1.64], [6.67, 11.61, 2.08], [9.64, 9.83, 9.63], [1.25, 12.9, 10.36], [4.97, 2.77, 12.81], [7.37, 0.68, 0.24], [3.18, 5.54, 13.88], [4.55, 1.72, 9.2], [8.44, 0.06, 6.9], [11.96, 13.26, 8.54], [9.19, 13.38, 11.35], [11.07, 12.07, 4.89], [9.83, 9.1, 2.92], [8.62, 9.96, 13.17], [4.75, 9.42, 0.01], [4.45, 8.85, 7.23], [4.12, 9.04, 3.68], [11.83, 1.46, 5.94], [0.67, 1.75, 3.59], [12.85, 13.33, 1.85], [1.95, 5.21, 3.4], [5.53, 5.21, 2.71]], "Te": [[8.15, 2.68, 10.6], [0.98, 7.5, 7.03], [13.93, 3.21, 0.59], [13.92, 6.64, 12.05], [13.85, 3.92, 7.35], [11.92, 2.85, 10.97], [1.72, 3.06, 10.88], [10.32, 5.1, 5.61], [2.55, 12.75, 2.1], [3.62, 5.2, 7.49], [6.9, 5.92, 13.18], [7.07, 7.08, 5.18], [12.92, 9.9, 1.06], [4.53, 1.73, 5.04], [7.25, 7.13, 9.42], [5.85, 11.14, 10.4], [0.28, 10.02, 4.26], [10.8, 6.4, 14.08], [11.45, 6.46, 9.32], [1.28, 11.15, 6.64], [7.59, 10.59, 5.82]]}}, "density": {"method": "The volume that VASP's r²SCAN+rVV10 gave after the learned potential's quench.", "known_error": "It was about 4% under the measured density in 32 chalcogenide glasses and films.", "g_per_cm3": 5.04}, "thermal_conductivity": {"method": "Calculated by the harmonic theory of Allen and Feldman, in r²SCAN+rVV10 without spin, by our plane-wave PAW DFT code. That relaxed the cell's atoms again at its volume, to 0.003 eV/Å, and found its force constants by perturbation theory, at 300 eV and Γ. They were interpolated to 4×4×4 wavevectors, with the long-ranged forces of the Born charges. A mode's diffusivity sums its couplings to the others by the heat flux, and we gave that sum's delta function a Gaussian's standard deviation of 0.37 meV, which is four spacings of the lower half of the modes. The modes have Bose–Einstein statistics, and the structure is frozen at every temperature. Anharmonicity, the long free paths of sound waves, any electrons' heat and a film's interfaces are left out.", "known_error": "It usually reads low, and it failed its check on changes. For about 35 chalcogenide glasses and films at room temperature, it gave a median of about 0.75 of the measured value, and 0.6 to 1.15 for eight in ten. Most bulk selenides read about 0.7, as did Ge₂Sb₂Te₅, the best-measured film, while one laboratory's films and two Te-rich glasses mostly read high. It followed the changes among bulk Ge–Ga–Se glasses, but among like tellurides it did worse than assuming none. Other temperatures are unchecked, and many such glasses soften or crystallise below 600 K.", "at_300_k_w_per_m_k": 0.182, "along_x_y_and_z_at_300_k_w_per_m_k": [0.199, 0.17, 0.176], "by_temperature_w_per_m_k": {"100 K": 0.165, "150 K": 0.175, "200 K": 0.179, "250 K": 0.18, "300 K": 0.182, "400 K": 0.183, "500 K": 0.183, "600 K": 0.183}}, "dielectric_response": {"method": "Perturbation theory in r²SCAN+rVV10 by our DFT code, on one shifted k-point, with the ions' part from the harmonic modes at Γ. One soft mode can dominate that part in a cell.", "known_error": "These weren't checked against measurements, and defect levels in a quenched cell's gap can inflate them. In 99 chalcogenide cells the electronic constant was a median 6% above that of a method in VASP, and the static one 9%. In this cell, the program warned that the k-points may be too few for this response.", "electronic_dielectric_constant": 13.7, "static_dielectric_constant": 23.9, "mean_born_charges_e": {"Ge": 2.29, "Se": -1.97, "Te": -1.52}}, "run_times": ["r²SCAN+rVV10 relaxation, perturbation theory with a field and Allen–Feldman sums in our DFT code (100 atoms): 1,053 s on 16 vCPUs (AMD EPYC)."]}